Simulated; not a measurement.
{"series": "O at the asymmetric 31° boundary (-5 -3 4)/(-3 2 1) of CuAl2 (θ phase)", "what_changes": "the coverage", "about": "These values are gathered from the members' own records, and the series may have further members that aren't given here. A pair of members is compared in the methods that have both. The methods disagree on it if two put it in opposite orders, each by more than any stated margin, and it's otherwise too close to tell if one is within that margin. Signs are counted likewise. A percentage is null where the mean size is within the margin. Agreement between methods doesn't show that they're right.", "quantities": [{"quantity": "the added specific resistance at 300 K, in fΩ m²", "methods_and_checks": ["Plane-wave DFT, of one flat boundary in a small repeat, which r²SCAN relaxed from learned potentials' proposals. Clean, it has about 1.0 fΩ m² in r²SCAN. A resistance is from the Landauer transmission, and leaves out the perfect crystals' ballistic one. We found no usable measurement of what a known amount of an impurity adds to a boundary's resistance. On elemental metals' clean boundaries this method missed its lab check, as in earlier studies, since real polycrystals resisted up to several times as much. These energies haven't been compared with measurements."], "members": [{"member": "1.81 per nm²", "r²SCAN": 0.127, "PBEsol": 0.126, "LAK": 0.127}, {"member": "3.63 per nm²", "note": "The host has changed its form, which the added resistance includes. With the guests taken out again, r²SCAN relaxes it to 0.82 eV a repeat above the clean form, where it has 1.08 fΩ m² against the clean form's 0.999. ", "r²SCAN": 0.402, "PBEsol": 0.377, "LAK": 0.413}, {"member": "5.44 per nm²", "note": "The host has changed its form, which the added resistance includes. With the guests taken out again, r²SCAN relaxes it to 0.82 eV a repeat above the clean form, where it has 1.08 fΩ m² against the clean form's 0.999. ", "r²SCAN": 0.473, "PBEsol": 0.434, "LAK": 0.496}], "agreement": {"margin": 0.02, "all methods": {"on_each_member's_sign": {"agree": 3, "disagree": 0}, "on_each_pair's_order": {"agree": 3, "disagree": 0}}, "PBEsol against r²SCAN": {"on_each_member's_sign": {"agree": 3, "disagree": 0}, "on_each_pair's_order": {"agree": 3, "disagree": 0}, "mean_difference": -0.0217, "mean_absolute_difference_as_percent_of_the_mean_size": 6.5, "mean_absolute_difference_in_changes_between_members_as_percent_of_their_mean_size": 11.0}, "LAK against r²SCAN": {"on_each_member's_sign": {"agree": 3, "disagree": 0}, "on_each_pair's_order": {"agree": 3, "disagree": 0}, "mean_difference": 0.0113, "mean_absolute_difference_as_percent_of_the_mean_size": 3.4, "mean_absolute_difference_in_changes_between_members_as_percent_of_their_mean_size": 6.6}}}, {"quantity": "the segregation energy from the bulk, in eV for each guest, which favours the boundary if negative", "methods_and_checks": ["Plane-wave DFT, of one flat boundary in a small repeat, which r²SCAN relaxed from learned potentials' proposals. Clean, it has about 1.0 fΩ m² in r²SCAN. A resistance is from the Landauer transmission, and leaves out the perfect crystals' ballistic one. We found no usable measurement of what a known amount of an impurity adds to a boundary's resistance. On elemental metals' clean boundaries this method missed its lab check, as in earlier studies, since real polycrystals resisted up to several times as much. These energies haven't been compared with measurements."], "members": [{"member": "1.81 per nm²", "r²SCAN": -0.26, "PBEsol": -0.22, "RPBE": -0.25}, {"member": "3.63 per nm²", "note": "The host has changed its form, which the added resistance includes. With the guests taken out again, r²SCAN relaxes it to 0.82 eV a repeat above the clean form, where it has 1.08 fΩ m² against the clean form's 0.999. ", "r²SCAN": -0.35, "PBEsol": -0.23, "RPBE": -0.32}, {"member": "5.44 per nm²", "note": "The host has changed its form, which the added resistance includes. With the guests taken out again, r²SCAN relaxes it to 0.82 eV a repeat above the clean form, where it has 1.08 fΩ m² against the clean form's 0.999. ", "r²SCAN": -0.4, "PBEsol": -0.32, "RPBE": -0.37}], "agreement": {"margin": 0.1, "all methods": {"on_each_member's_sign": {"agree": 3, "disagree": 0}, "on_each_pair's_order": {"agree": 0, "disagree": 0, "too_close_to_tell": 3}}, "PBEsol against r²SCAN": {"on_each_member's_sign": {"agree": 3, "disagree": 0}, "on_each_pair's_order": {"agree": 0, "disagree": 0, "too_close_to_tell": 3}, "mean_difference": 0.08, "mean_absolute_difference_as_percent_of_the_mean_size": 23.8, "mean_absolute_difference_in_changes_between_members_as_percent_of_their_mean_size": null}, "RPBE against r²SCAN": {"on_each_member's_sign": {"agree": 3, "disagree": 0}, "on_each_pair's_order": {"agree": 1, "disagree": 0, "too_close_to_tell": 2}, "mean_difference": 0.0233, "mean_absolute_difference_as_percent_of_the_mean_size": 6.9, "mean_absolute_difference_in_changes_between_members_as_percent_of_their_mean_size": null}}}]}